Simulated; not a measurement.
{"formula": "Al2(SO4)(OH)3Cl·6H2O", "space_group": "C2/c", "property": "surface energy and band edges", "of": {"face": "(3 1 -1)", "termination": "H (out of O2H3), with 2 H at 0.42 Å, half a plane of O at 0.56 Å, H at 0.79 Å, O2H2 (out of O2H3) at 1.03 Å and OH at 1.25 Å beneath it as cut"}, "method": {"name": "r²SCAN+rVV10 on a slab, with HSE06 for the band edges that are marked so", "program": "dft", "known_error": "In our tests on ten faces, ionisation energies were on average 0.4 eV off in HSE06 and 0.8 in r²SCAN, and up to 1.1 and 1.7 too low (MgO), and seven faces' affinities 0.3 and 0.4 eV off on average, and up to 0.9 and 1.2; the surface energy is untested."}, "notes": ["The band edges are the crystal's own, and leave out the face's states in the gap.", "Layers, chains or molecules can stay where the learned potential left them, with forces under the limit, so the outer atoms' moves are unsure.", "The cut isn't flat, but goes round some atoms.", "The slab is bare and stoichiometric. A learned potential (PET-OMat) chose its cut and starting positions, from which r²SCAN+rVV10 relaxed it, with its middle held. A reconstruction may have been missed.", "The remaining notes are on the crystal's structure and ground state.", "The gap in r²SCAN+rVV10 is typically 20 to 30% too narrow, by our tests."], "caution": "Some of these results are doubtful; see the notes after them.", "values": {"surface_energy_J_per_m2": 0.49, "ionisation_energy_eV": 7.77, "electron_affinity_eV": 1.57, "ionisation_energy_hse06_eV": 8.47, "electron_affinity_hse06_eV": 1.12, "gap_at_face_eV": 4.65, "filled_surface_states_above_valence_top_eV": 1.54, "tensile_surface_stress_averaged_over_directions_N_per_m": 0.5, "outer_atoms_move_out_from_slab_middle_A": {"H": -0.58}}, "structure": {"cell": {"a": 11.848, "b": 15.985, "c": 7.348, "beta": 125.54}, "sites": [["Al", "8f", 0.1809, 0.1712, 0.3979], ["H", "4e", 0, 0.0706, 0.25], ["H", "8f", 0.0716, 0.2987, 0.4485], ["H", "8f", 0.109, 0.1534, 0.0022], ["H", "8f", 0.1149, 0.2505, 0.0426], ["H", "8f", 0.1485, 0.1034, 0.6905], ["H", "8f", 0.1912, 0.3709, 0.1854], ["H", "8f", 0.2045, 0.435, 0.7093], ["H", "8f", 0.2055, 0.4726, 0.5112], ["S", "4e", 0, 0.6021, 0.25], ["Cl", "4e", 0, 0.9315, 0.25], ["O", "4e", 0, 0.1316, 0.25], ["O", "8f", 0.0349, 0.3449, 0.9424], ["O", "8f", 0.1208, 0.4507, 0.8172], ["O", "8f", 0.1426, 0.28, 0.432], ["O", "8f", 0.1573, 0.1971, 0.1182], ["O", "8f", 0.218, 0.1239, 0.6693], ["O", "8f", 0.252, 0.4318, 0.6342]], "relaxed_in": "r²SCAN+rVV10", "starting_structure": "a calculated one from the Materials Project", "slab": {"atoms": 320, "thickness_A": 19.1, "surface_cell": {"a": 10.12, "b": 14.62, "gamma": 88.7}}}, "ground_state": {"method": "r²SCAN+rVV10", "program": "dft", "energy_above_hull_meV_per_atom": 0, "magnetic_order": "none"}, "notes_on_the_results": {"notes": ["Relaxing moves H atoms by up to 1.1 Å, so the values are of a face that has rearranged, and may no longer end as it was cut.", "The gap is wider than any in our tests, so the band edges may be off by more than in those.", "The cut breaks 1.4 Al–O (1.86 Å) bonds per nm², besides 6.8 H···O (1.61 to 1.99 Å) and 2.7 H···Cl (2.12 Å) hydrogen bonds, for the two new faces together."]}, "run_times": {"this_property": ["The learned potential PET-OMat, first guess at the structure, which DFT may not use (64 atoms): 15 s on 4 vCPUs (Intel Xeon).", "The learned potential PET-OMat, screening and relaxations of candidate slabs, 5 runs: from 8 s (at most 128 atoms) to 28 min (at most 200 atoms, 8 faces) on 16 vCPUs (AMD EPYC), summing to 62 min.", "r²SCAN+rVV10 relaxation in a fixed cell, 6 runs (cell with vacuum): from 16 s (128 atoms, 6 k-points, 6 steps) to 5.5 min (320 atoms, 4 k-points, 10 steps) on 16 vCPUs, summing to 14 min.", "r²SCAN+rVV10 single point, 12 runs: from 7 s (64 atoms, 28 k-points) to 1.7 min (320 atoms, 4 k-points, cell with vacuum) on 16 vCPUs, summing to 6.7 min.", "r²SCAN+rVV10 single point with band energies, 5 runs: from 7 s (64 atoms, 12 k-points, bands at 1 k-point) to 5.1 min (320 atoms, 4 k-points, bands at 14 k-points, cell with vacuum) on 16 vCPUs (Intel Xeon), summing to 8.7 min.", "HSE06 single point, 4 runs: from 32 s (64 atoms, 12 k-points) to 4.7 min (192 atoms, 2 k-points, cell with vacuum) on 16 vCPUs (Intel Xeon), summing to 8.6 min.", "Together these used 26 vCPU-hours.", "These runs were for 3 cuts of its faces together."]}}